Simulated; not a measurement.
{"formula": "Eu2ZnGa", "space_group": "Fm-3m", "property": "magnetic ground state among collinear orders", "method": {"name": "r²SCAN", "program": "dft", "known_error": "On compounds whose moments are Eu's in our tests, it told rightly whether a magnet has a net moment or is an antiferromagnet in 40 of 65, gave a net moment to 25 of the 51 antiferromagnets, and gave moments to all 6 that have no magnetic order. Its competing phases and elements may have used any of our builds. Put on one zero, their energies agreed within 0.13 meV per atom in nine of ten, but about one magnetic run in fifty ended in another state."}, "notes": ["The moments are spins alone, and a site's is that within a sphere whose radius is about 0.4 of its atom's shortest bond.", "r²SCAN puts Eu's filled 4f levels too high, which narrows the gap of a compound of divalent Eu or closes it, and its volume can be 5% too small.", "r²SCAN can choose the wrong magnetic order in a metal."], "caution": "Some of these results are doubtful; see the notes after them.", "values": {"magnetic_order": "antiferromagnetic", "kind_of_order_is_decided_in_this_method": true, "net_moment_μB_per_formula_unit": 0.0, "site_moments_μB": {"Eu": [6.87, -6.87]}, "list_of_orders": [{"order": "the ground state's order (spins opposed in 2/3 of the Eu–Eu pairs at 3.73 Å)", "energy_meV_per_magnetic_atom": -57}, {"order": "spins opposed in half of the Eu–Eu pairs at 3.73 Å", "energy_meV_per_magnetic_atom": -27}, {"order": "spins opposed in 1/3 of the Eu–Eu pairs at 3.73 Å", "energy_meV_per_magnetic_atom": -15.3}, {"order": "spins opposed in all of the Eu–Eu pairs at 3.73 Å", "energy_meV_per_magnetic_atom": -3.7}, {"order": "parallel spins", "energy_meV_per_magnetic_atom": 0}]}, "structure": {"cell": {"a": 7.454}, "sites": [["Eu", "8c", 0.25, 0.25, 0.25], ["Zn", "4a", 0, 0, 0], ["Ga", "4b", 0.5, 0.5, 0.5]], "relaxed_in": "r²SCAN", "starting_structure": "a calculated one from the Materials Project"}, "ground_state": {"method": "r²SCAN", "program": "dft", "energy_above_hull_meV_per_atom": 3}, "notes_on_the_results": {"notes": ["By their coarse meshes of k-points, the list's energies can be several meV off.", "Spins are opposed in 2/3 of the Eu–Eu pairs at 3.73 Å and in 2/3 at 5.27 Å. The spins form alternating (110) layers, 2.6 Å apart.", "This is the lowest state found from six collinear starts. The list's distances and energies, per Eu, are from rougher runs with fewer k-points, on the structure relaxed from parallel spins. With the two compared states relaxed and with the full k-points, this state lies 54 meV per Eu below parallel spins. The list leaves out further states, from −18.6 up.", "In its magnetic order, a distortion strains the crystal by up to 0.7%, which is averaged out in the structure that is given."]}}